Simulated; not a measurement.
{"formula": "C18H13BrN2O", "space_group": "P-1", "property": "relaxed structure and formation energy", "method": {"name": "r²SCAN+rVV10", "program": "dft", "known_error": "On molecular and organic crystals with hydrogen in our tests, none with a Hubbard U, it put 14 formation energies 0.1 eV per atom below their measured enthalpies, and made volumes 5% too small, on average. Its competing phases and elements may have used any of our builds. Put on one zero, their energies agreed within 0.13 meV per atom in nine of ten, but about one magnetic run in fifty ended in another state."}, "notes": ["The hull is built from a list of measured and predicted phases of these elements, in the same method. Most of those were relaxed by a learned potential and then loosely by DFT, which in a few left the potential's cell as it was.", "The formation energy leaves out zero-point energy, which matters with so much hydrogen, and in our tests those of compounds rich in N–H bonds lay 0.06 to 0.19 eV per atom below their measured enthalpies.", "The cohesive energy is relative to free atoms, and not to free molecules.", "An organic compound can lie far above the hull and still keep, since its bonds change only over high barriers.", "The groups are judged by their atoms' distances, and leave out bonds to metals.", "A label such as C1 counts that element's sites, in the structure's order.", "The formation energy is relative to graphite, H₂ molecules, O₂ molecules, N₂ molecules and solid Br₂.", "Our list of phases has no other structure of this formula, so none was compared.", "In a crystal of molecules, the gap in r²SCAN+rVV10 was typically 35 to 45% narrower than by G₀W₀ in our tests."], "values": {"formation_energy_eV_per_atom": -0.016, "energy_above_hull_meV_per_atom": 259, "cohesive_energy_eV_per_atom": 5.25, "band_gap_eV": 2.91, "gap_is_direct": false, "least_direct_gap_eV": 3.03, "density_g_per_cm3": 1.66, "volume_Å3_per_atom": 10.11, "magnetic_order": "none", "covalent_groups_of_non_metals_per_formula_unit": {"C18H13BrN2O": 1}, "dimensions_of_bonding": 0, "is_polar": false, "nearest_neighbours_Å": {"H–N": 1.01, "C–H": 1.08, "C–N": 1.16, "C–O": 1.34, "C–C": 1.36, "C–Br": 1.9}, "neighbours": {"C1, C2, C3, C5, C6, C8, C9, C12 and C13": "1 H at 1.08 Å and 2 C at 1.38 to 1.40 Å (C–C–C 119 to 121°)", "C4, C15, C16 and C17": "3 C at 1.36 to 1.51 Å", "C7": "1 N at 1.16 Å and 1 C at 1.39 Å (N–C–C 178°)", "C10": "2 H at 1.09 and 1.10 Å (106° apart) and 2 C at 1.49 and 1.51 Å (C–C–C 116°)", "C11": "2 C at 1.36 and 1.44 Å and 1 O at 1.40 Å", "C14": "1 O at 1.34 Å, 1 N at 1.34 Å and 1 C at 1.39 Å", "C18": "2 C at 1.39 Å (121° apart) and 1 Br at 1.90 Å", "H1, H2, H3, H4, H5, H7, H8, H9, H10, H12 and H13": "1 C at 1.08 to 1.10 Å", "H6": "1 N at 1.02 Å, facing 1 N at 1.97 Å (N–H···N 173°)", "H11": "1 N at 1.01 Å, facing 1 N at 2.37 Å (N–H···N 161°)", "O": "2 C at 1.34 and 1.40 Å (108° apart)", "N1": "1 C at 1.16 Å", "N2": "2 H at 1.01 and 1.02 Å (116° apart) and 1 C at 1.34 Å", "Br": "1 C at 1.90 Å"}, "lowest_mixture_of_other_formulas": [{"formula": "C", "share_of_atoms": 0.486}, {"formula": "NH3·H2O", "space_group": "Pbca", "share_of_atoms": 0.2, "formation_energy_eV_per_atom": -0.675}, {"formula": "NH4Br", "space_group": "P-43m", "share_of_atoms": 0.171, "formation_energy_eV_per_atom": -0.6, "structure_is_from": "the Materials Project"}, {"formula": "CH4", "space_group": "I-43m", "share_of_atoms": 0.143, "formation_energy_eV_per_atom": -0.258, "structure_is_from": "the Materials Project"}], "energy_above_that_mixture_meV_per_atom": 259}, "structure": {"cell": {"a": 6.058, "b": 7.143, "c": 16.456, "alpha": 85.58, "beta": 87.01, "gamma": 86.18}, "sites": [["C", "2i", 0.0216, 0.0498, 0.174], ["C", "2i", 0.1145, 0.8308, 0.6737], ["C", "2i", 0.0716, 0.2408, 0.2854], ["C", "2i", 0.1397, 0.1845, 0.2078], ["C", "2i", 0.1661, 1.0183, 0.7855], ["C", "2i", 0.2375, 0.9566, 0.7097], ["C", "2i", 0.2747, 0.425, 0.9308], ["C", "2i", 0.2711, 0.7321, 0.3368], ["C", "2i", 0.3016, 0.3972, 0.6246], ["C", "2i", 0.3192, 0.6105, 0.1969], ["C", "2i", 0.3248, 0.2661, 0.1627], ["C", "2i", 0.3477, 0.7634, 0.4124], ["C", "2i", 0.382, 0.4285, 0.6997], ["C", "2i", 0.3983, 0.7503, 0.9306], ["C", "2i", 0.4084, 0.57, 0.9033], ["C", "2i", 0.4085, 0.4388, 0.1568], ["C", "2i", 0.4051, 0.6369, 0.2798], ["C", "2i", 0.4373, 0.2996, 0.5698], ["H", "2i", 0.0751, 0.0021, 0.1149], ["H", "2i", 0.1667, 0.786, 0.6139], ["H", "2i", 0.1045, 0.784, 0.322], ["H", "2i", 0.1351, 0.447, 0.6092], ["H", "2i", 0.1383, 0.6105, 0.2025], ["H", "2i", 0.1273, 0.7786, 0.0076], ["H", "2i", 0.1664, 0.3401, 0.3134], ["H", "2i", 0.258, 0.1192, 0.8135], ["H", "2i", 0.2423, 0.8381, 0.456], ["H", "2i", 0.2766, 0.5058, 0.7425], ["H", "2i", 0.2707, 0.9778, -0.0151], ["H", "2i", 0.3863, 1.0075, 0.6788], ["H", "2i", 0.3554, 0.7341, 0.1557], ["O", "2i", 0.4431, 0.1511, 0.1083], ["N", "2i", 0.1676, 0.2998, 0.9529], ["N", "2i", 0.2722, 0.8354, 0.9878], ["Br", "2i", 0.3218, 0.2438, 0.4699]], "relaxed_in": "r²SCAN+rVV10", "before_relaxation": {"source": "a measured one from the Crystallography Open Database", "space_group": "P-1", "cell": {"a": 6.192, "b": 7.311, "c": 16.718, "alpha": 87.67, "beta": 85.16, "gamma": 86.34}, "sites": [["C", "2i", 0.0176, 0.0706, 0.1738], ["C", "2i", 0.0818, 0.835, 0.6709], ["C", "2i", 0.0943, 0.2336, 0.2856], ["C", "2i", 0.1467, 0.1898, 0.2073], ["C", "2i", 0.1579, 0.9988, 0.7835], ["C", "2i", 0.2108, 0.9507, 0.7072], ["C", "2i", 0.2723, 0.4288, 0.9298], ["C", "2i", 0.2896, 0.7331, 0.3354], ["C", "2i", 0.3015, 0.4038, 0.6315], ["C", "2i", 0.3253, 0.6058, 0.1991], ["C", "2i", 0.3279, 0.2716, 0.161], ["C", "2i", 0.3664, 0.7652, 0.4073], ["C", "2i", 0.3809, 0.436, 0.7036], ["C", "2i", 0.4009, 0.7424, 0.9326], ["C", "2i", 0.409, 0.5711, 0.9035], ["C", "2i", 0.4107, 0.4376, 0.1566], ["C", "2i", 0.4128, 0.6327, 0.2785], ["C", "2i", 0.4278, 0.3027, 0.577], ["H", "2i", 0.0514, 0.037, 0.121], ["H", "2i", 0.1149, 0.8044, 0.6176], ["H", "2i", 0.1514, 0.7799, 0.3246], ["H", "2i", 0.1637, 0.4505, 0.6201], ["H", "2i", 0.1686, 0.6027, 0.2076], ["H", "2i", 0.1727, 0.7726, 0.0167], ["H", "2i", 0.1802, 0.3115, 0.3099], ["H", "2i", 0.2412, 0.0797, 0.8072], ["H", "2i", 0.2807, 0.8324, 0.4454], ["H", "2i", 0.2954, 0.505, 0.7411], ["H", "2i", 0.2987, 0.9391, 0.0011], ["H", "2i", 0.3336, 0.9948, 0.6788], ["H", "2i", 0.3566, 0.7117, 0.1642], ["O", "2i", 0.4426, 0.1584, 0.1049], ["N", "2i", 0.1643, 0.312, 0.9496], ["N", "2i", 0.2759, 0.8282, 0.9903], ["Br", "2i", 0.3151, 0.2517, 0.4796]]}}, "measured": ["Measured at 298 K: a = 6.192 Å, b = 7.311 Å, c = 16.718 Å, α = 87.67°, β = 85.16° and γ = 86.34° (Su et al., Organic & biomolecular chemistry, 2019; COD 7156959). The relaxed volume is 5.9% smaller. In the measured cell, the relaxed fractional coordinates put every atom but H within 0.22 Å of its measured place, and every H within 0.43 Å. A measured place of H is often rough, above all where it was found with X-rays, which hardly see H and put it too near the atom that it is bonded to. One C atom's nearest C in the measured crystal lies at 1.36 Å, and in the relaxed one those two lie 1.39 Å apart. One C atom's nearest N in the measured crystal lies at 1.14 Å, and in the relaxed one those two lie 1.16 Å apart. Either the calculation or the measurement may be at fault, since published coordinates are often much less sure than the cell."], "notes_on_the_results": {"notes": ["DFT reaches this structure both by itself and after a learned potential has taken the relaxation's first steps. No distortion of lower symmetry was looked for, except any that an order of spins or orbitals brings, so the crystal may be unstable against one.", "Its volume ends 6% smaller than in the measured structure from which it began. The calculation leaves out thermal and zero-point expansion.", "The strongest bonds, judged by their lengths, form separate C₁₈H₁₃ON₂Br groups, and the shortest contact between those is H–N at 1.97 Å. Between atoms other than H it is N–N at 2.98 Å.", "No moments survive from a start with parallel spins.", "The band gap is indirect, from Γ to the zone-boundary point k = (0.5, 0, 0.5). The least direct gap lies at a point near k = (0.22, 0.05, 0.37). Here k is in the reciprocal axes of the conventional cell."]}, "run_times": {"relaxation_and_ground_state": ["The learned potential PET-MAD, first guess at the structure, which DFT may not use (70 atoms): 46 s on 4 vCPUs (Intel Xeon).", "r²SCAN+rVV10 single point, 2 runs (70 atoms, 16 k-points, spin-polarised): 12 s each on 16 vCPUs (AMD EPYC).", "r²SCAN+rVV10 relaxation, 4 runs (70 atoms): from 23 s (12 k-points, 13 steps) to 1.7 min (16 k-points, 16 steps) on 16 vCPUs, summing to 3.4 min.", "r²SCAN+rVV10 single point with band energies, 3 runs (70 atoms, 16 k-points): from 25 s (bands at 61 k-points) to 59 s (bands at 44 k-points) on 16 vCPUs, summing to 1.9 min.", "Together these used 94 vCPU-minutes."]}}